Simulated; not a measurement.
{"formula": "Zr3InN", "space_group": "C2/m", "property": "Bader charges", "method": {"name": "r²SCAN, with Bader's analysis of the density", "program": "our DFT code", "known_error": "In our tests on over 100 crystals, our DFT code's and VASP's mean charges of an element differed by 0.01 e in the median, and by about 0.3 e at most, in perchlorates, where our DFT code's match a calculation with all the electrons."}, "notes": ["Sites are numbered by element in the order of the structure's list, and are given only where an element's atoms differ by 0.05 e or more.", "A Bader charge is not an oxidation state: in a salt it's usually smaller, and in an alloy it also counts how the atoms share the space.", "Our own script averages the atoms' charges, and gives any maximum of the density on a bond between two like atoms of a non-metal or metalloid to those atoms.", "Electrons between the atoms, as in an electride, count as an atom's unless the density has a maximum there."], "structure": {"cell": {"a": 11.893, "b": 3.262, "c": 11.062, "beta": 118.16}, "sites": [["Zr", "4i", 0.1204, 0, 0.2291], ["Zr", "4i", 0.131, 0, 0.7308], ["Zr", "4i", 0.3703, 0, 0.0154], ["In", "4i", 0.3771, 0, 0.5197], ["N", "4i", 0.2522, 0, 0.1301]], "relaxed_in": "r²SCAN", "starting_structure": "a calculated one from the Alexandria database"}, "values": {"mean_charges_e": {"Zr": 0.94, "In": -0.88, "N": -1.93}, "charges_of_unlike_sites_e": {"Zr1": 0.57, "Zr2": 0.99, "Zr3": 1.26}, "mean_basin_volumes_Å3": {"Zr": 18.2, "In": 27.8, "N": 12.1}}, "ground_state": {"method": "r²SCAN", "program": "our DFT code", "energy_above_hull_meV_per_atom": 75, "magnetic_order": "none"}, "notes_on_the_results": {"notes": ["The remaining notes are on the crystal's structure and ground state.", "The crystal lies 75 meV per atom above another structure of this formula, one built by analogy with a form of Zr₃AlN, in space group Cmcm."]}, "run_times": {"this_property": ["Our DFT code, r²SCAN single point with Bader charges (10 atoms, 525 k-points): 14 s on 16 vCPUs (AMD EPYC)."]}}